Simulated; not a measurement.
{"formula": "YGa6", "space_group": "P4/nbm", "property": "surface energy and work function", "of": {"face": "(0 0 1)", "termination": "half a plane of Y, with Ga at 1.21 Å beneath it as cut"}, "method": {"name": "r²SCAN on a slab", "program": "dft", "known_error": "In our r²SCAN tests, work functions were 0.2 eV too low on average and up to 0.7 (37 faces of 16 crystals), and five elements' mean surface energies within 21% of measurement; compounds' are untested."}, "notes": ["The surface stress is rough: in our test on one face of a metal, it went from 0.8 to 1.9 N/m with the mesh and the thickness.", "The cut leaves half of one plane on each side, and a face that ends in a whole plane can have very different values.", "The cut breaks 34.1 Y–Ga (3.05 to 3.21 Å) and 5.7 Ga–Ga (2.43 Å) bonds per nm², for the two new faces together.", "The slab is bare and stoichiometric. A learned potential (PET-OMat) chose its cut and starting positions, from which r²SCAN relaxed it. A reconstruction may have been missed, and no other thickness was tried."], "caution": "Some of these results are doubtful; see the notes after them.", "structure": {"origin_choice": 2, "cell": {"a": 5.933, "c": 7.505}, "sites": [["Y", "2c", 0.75, 0.25, 0], ["Ga", "4g", 0.25, 0.25, 0.1616], ["Ga", "8m", 0.064, 0.936, 0.3499]], "relaxed_in": "r²SCAN", "starting_structure": "a measured one from the Crystallography Open Database", "slab": {"atoms": 28, "thickness_A": 15.0, "surface_cell": {"a": 5.93, "b": 5.93, "gamma": 90.0}}}, "values": {"surface_energy_J_per_m2": 1.22, "work_function_eV": 3.31, "tensile_surface_stress_averaged_over_directions_N_per_m": 2.7, "outer_atoms_move_out_from_slab_middle_A": {"Y": -0.24}}, "ground_state": {"method": "r²SCAN", "program": "dft", "energy_above_hull_meV_per_atom": 0, "magnetic_order": "none"}, "notes_on_the_results": {"notes": ["Another cut of this face, which the learned potential puts about as low or lower, wasn't calculated to the end or failed a check."]}, "run_times": {"this_property": ["The learned potential PET-OMat, first guess at the structure, which DFT may not use (14 atoms): 7 s on 4 vCPUs (AMD EPYC).", "The learned potential PET-OMat, screening and relaxations of candidate slabs, 3 runs (at most 112 atoms): from 2.2 min (1 face) to 22 min (12 faces) on 16 vCPUs, summing to 28 min.", "r²SCAN relaxation in a fixed cell, 2 runs (56 atoms, 21 k-points, cell with vacuum): 55 s (6 steps) and 2.0 min (9 steps) on 16 vCPUs (AMD EPYC).", "r²SCAN single point, 2 runs (56 atoms, 40 k-points, cell with vacuum): 5 to 6 s each on one H100 GPU.", "r²SCAN single point, 2 runs: 90 s (14 atoms, 960 k-points) and 7.7 min (28 atoms, 440 k-points) on 4 vCPUs (AMD EPYC).", "r²SCAN relaxation in a fixed cell, 4 runs (cell with vacuum): from 27 s (28 atoms, 49 k-points, 6 steps) to 77 s (56 atoms, 21 k-points, 5 steps) on 16 vCPUs (AMD EPYC), summing to 3.0 min.", "r²SCAN single point, 6 runs: from 12 s (14 atoms, 900 k-points) to 1.8 min (56 atoms, 40 k-points, cell with vacuum) on 16 vCPUs (AMD EPYC), summing to 4.0 min.", "Together these used 11 vCPU-hours and 10 s of an H100.", "These runs were for 6 cuts of its faces together."]}}